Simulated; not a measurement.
{"formula": "KTbGeS4", "space_group": "P2_1", "property": "spontaneous polarisation and its reversal", "method": {"name": "r²SCAN+rVV10, by the Berry phase along a path from a relaxed non-polar structure, at 0 K", "program": "Our DFT code, with our own scripts for that structure, the path, the branch and the barrier", "known_error": "In our tests on 22 ferroelectric phases, the polarisation at 0 K was typically 28% from the one measured at finite temperature and usually too high, by half or more in all five with barriers under 5 meV per atom. At worst it was 6.6 times the measured one in SrBi₂Ta₂O₉ and 3.5 times in Sn₂P₂S₆, or 1.9 and 2.3 times other published values, which we took up only after seeing those misses. No measurement tests the barrier or the field."}, "notes": ["The polarisation is the change from the reference, a non-polar structure halfway to the reversed crystal, on the one branch that the Berry phase follows over 6 points of a path from there to the crystal, which are interpolated and not relaxed. It is the charge that this route carries, and one that moves other atoms, or turns whole molecules, can give another size or the opposite sign.", "The reference was relaxed with its symmetry held, and is given with its own axes, origin and order of sites.", "The shifts of the crystal's sites run from the reference to the crystal, and are measured from the mean of the S atoms.", "The reference is the top of the path. Another route could be easier.", "The ideal field comes from the path's steepest slope of the energy against the polarisation, with the whole crystal turning over at once. Real crystals switch at far lower fields, by moving the walls between domains, if they don't break down first.", "Of six far references that were found, DFT was given only the two that a learned potential, PET-OMat, chose after relaxing each itself. No value here is the potential's.", "The tests that give the known error had no compound of Tb.", "The remaining notes are on the crystal's structure and ground state.", "Tb is calculated as trivalent, with its 4f electrons held in the core, so their moment and levels are left out. Its PAW file is pslibrary's, regenerated with an added f projector that was set by agreement with VASP.", "The gap in r²SCAN+rVV10 is usually too narrow, but the 4f levels that are left out, above all Pr's and Tb's, can really lie inside a wide gap, and make the real one narrower still."], "caution": "Some of these results are doubtful; see the notes after them.", "structure": {"cell": {"a": 6.466, "b": 6.64, "c": 8.518, "beta": 107.81}, "sites": [["K", "2a", 0.2389, 0, 0.4374], ["Tb", "2a", 0.2707, 0.0145, 0.9478], ["Ge", "2a", 0.2782, 0.4805, 0.1781], ["S", "2a", 0.0682, 0.4172, 0.9247], ["S", "2a", 0.0769, 0.478, 0.3415], ["S", "2a", 0.4714, 0.7413, 0.7767], ["S", "2a", 0.4854, 0.7517, 0.2067]], "relaxed_in": "r²SCAN+rVV10", "starting_structure": "a measured one from the Crystallography Open Database"}, "values": {"spontaneous_polarisation_μC_per_cm2": 11.1, "switching_barrier_upper_bound_meV_per_atom": 10.9, "polar_well_depth_upper_bound_meV_per_atom": 10.9, "ideal_switching_field_upper_bound_MV_per_cm": 9.9, "its_components_along_the_axes_μC_per_cm2": {"b": 11.1}, "quanta_between_branches_μC_per_cm2": {"b": 30.6}, "shifts_along_the_polarisation_Å": {"K": 0.19, "Tb": 0.28, "Ge": 0.06, "S1": -0.36, "S2": 0.04, "S3": 0.17, "S4": 0.15}, "reference_band_gap_eV": 2.45, "reference_energy_above_the_crystal_meV_per_atom": 10.9, "reference_structure": {"space_group": "P2_1/m", "cell": {"a": 6.447, "b": 6.596, "c": 8.541, "beta": 107.79}, "sites": [["K", "2e", 0.243, 0.25, 0.4394], ["Tb", "2e", 0.2724, 0.25, 0.9464], ["Ge", "2e", 0.7246, 0.25, 0.8225], ["S", "2e", 0.9239, 0.25, 0.6579], ["S", "2e", 0.9321, 0.25, 0.0803], ["S", "4f", 0.4933, 0.5067, 0.7851]]}}, "ground_state": {"method": "r²SCAN+rVV10", "program": "our DFT code", "energy_above_hull_meV_per_atom": 0, "magnetic_order_without_4f_moments": "none"}, "notes_on_the_results": {"notes": ["The path has a gap at every point that was calculated.", "The search went on to far references, which take a large shear, or a shift of over 1.2 Å for some atom or 0.56 Å as a root mean square. Their paths' values are printed only for comparison, since a real crystal may well not switch by so long a route.", "A far one, in space group P2_12_12, lies 75.6 meV per atom above the crystal. Its unrelaxed path's barrier is 390 meV per atom, and it carries 50.0 μC/cm².", "A far one, in space group C222_1, lies 115 meV per atom above the crystal. Its unrelaxed path's barrier is 445 meV per atom, and it carries 34.8 μC/cm²."]}, "run_times": {"this_property": ["Our DFT code, r²SCAN+rVV10 relaxation, 5 runs (14 atoms): from 7 s (24 k-points, 2 steps) to 38 s (36 k-points, 11 steps) on 16 vCPUs (AMD EPYC), summing to 87 s.", "Our DFT code, r²SCAN+rVV10 single point, 2 runs (14 atoms, 120 k-points): 8 to 12 s each on 16 vCPUs (AMD EPYC).", "Our DFT code, r²SCAN+rVV10 single point (14 atoms, 96 k-points): 72 s on 4 vCPUs (AMD EPYC).", "Our DFT code, r²SCAN+rVV10 single point with band energies, 4 runs (14 atoms): from 8 s (30 k-points, bands at 22 k-points) to 14 s (24 k-points, bands at 52 k-points) on 16 vCPUs (AMD EPYC), summing to 44 s.", "Our DFT code, r²SCAN+rVV10 single point with band energies, 3 runs (14 atoms): from 18 s (24 k-points, bands at 8 k-points) to 20 s (24 k-points, bands at 4 k-points) on 4 vCPUs (AMD EPYC), summing to 57 s.", "Our DFT code, r²SCAN+rVV10 single point with Berry-phase polarisation, 6 runs (14 atoms, 100 k-points): 27 to 41 s each on 16 vCPUs (AMD EPYC), summing to 3.5 min.", "Our DFT code, r²SCAN+rVV10 single point with Berry-phase polarisation, 21 runs (14 atoms): from 57 s (4×4×4 k-mesh) to 2.1 min (48 k-points) on 4 vCPUs (AMD EPYC), summing to 33 min.", "The learned potential PET-OMat, screening of polarisation-switching paths (14 atoms, 6 paths): 31 s on 4 vCPUs (Intel Xeon).", "Together these used 4.0 vCPU-hours."]}}